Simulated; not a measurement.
{"formula": "Ti4ON3", "space_group": "Pm-3m", "property": "dilute substitutional solute", "of": {"solute": "Co"}, "method": {"name": "r²SCAN supercell, relaxed in a fixed cell and corrected for its strain", "program": "dft", "known_error": "In pure non-magnetic metals, plain r²SCAN missed 22 measured heats of solution by 0.13 eV on average and up to 0.5, 32 changes of volume by 0.6 Å³ and up to 3.8, with transition metals' the worst, and 18 bindings with a vacancy by 0.07 eV and up to 0.2, and all three heats at saturation were 0.3 to 0.7 eV too high; no compound was checked."}, "notes": ["One atom of Co took the place of one of Ti or N or O in a supercell of 72 atoms that repeats every 9.5 Å, and the atoms were relaxed in the fixed cell. Each of four unlike sites was calculated.", "No site between the atoms was calculated. Each relaxation kept its starting symmetry, so a lower form with less would have been missed. Zero-point motion and the entropy of vibrations are left out.", "An element's sites are numbered in the order in which the structure lists them."], "values": {"replaces": "Ti", "site": ["Ti", "3c", 0, 0.5, 0.5], "heat_of_solution_from_its_element_eV": 2.15, "chemical_potential_of_the_replaced_atom_for_that_heat_from_its_element_eV": -1.0, "heat_of_solution_at_saturation_eV": 2.15, "change_of_volume_Å3_per_solute_atom": -0.6, "solute_moment_μB": 2.0}, "structure": {"cell": {"a": 4.238}, "sites": [["Ti", "1a", 0, 0, 0], ["Ti", "3c", 0, 0.5, 0.5], ["O", "1b", 0.5, 0.5, 0.5], ["N", "3d", 0.5, 0, 0]], "relaxed_in": "r²SCAN", "starting_structure": "an ordered model of a disordered alloy, made by putting other elements into a structure from the Materials Project or the Crystallography Open Database and relaxing it with the learned potential PET-OMat"}, "ground_state": {"method": "r²SCAN", "program": "dft", "energy_above_hull_meV_per_atom": 59, "magnetic_order": "none"}, "notes_on_the_results": {"notes": ["Its heat of solution on Ti2 is 2.15 eV, counted from ferromagnetic fcc Co (space group Fm-3m, lower in r²SCAN than its usual form). That is for the growth of the host that favours the solute most, with a chemical potential, counted from the element at 0 K, of −1.00 eV for Ti, in equilibrium with solid TiN from the Materials Project and solid Ti₂O₃ from the Materials Project. It would be 2.66 eV on N, 2.80 eV on Ti1 and 2.89 eV on O, in the growth that favours each. So those differences aren't site preferences. In a growth in which the host is poorest in Ti, the Co prefers the site of Ti2 to that of N by 0.55 eV. In a growth in which the host is poorest in N, the Co prefers the site of Ti2 to that of N by 0.47 eV. In a growth in which the host is poorest in O, the Co prefers the site of Ti2 to that of N by 0.47 eV. None of the compounds of Co that were calculated would form first in that growth, so the heat at saturation is the same. The higher that is, the less dissolves. The host lies 59 meV per atom above its competing phases, which set the chemical potentials. Its own atoms' are on average that much higher, and one element's may be several times that, which would shift the heats. r²SCAN puts the magnetic metal Co too low in energy beside many of its compounds, so a heat that is counted from it may be some tenths of an eV too high, above all where the solute loses its moment.", "Relaxing moves the nearest atoms: 2 O by 0.06 Å outwards on average; 4 N by 0.04 Å outwards on average. By the cell's stress and the host's bulk modulus, each atom of Co would shrink the crystal by 0.6 Å³, or 6% of a mean atom's volume. The Co has a moment of 1.97 μB. A real solute's may fluctuate or be screened, which this calculation can't show, and its size and heat depend on it. The cell has a net moment of 2.41 μB, along the solute's."]}, "run_times": {"this_property": ["Choice of a supercell: 2 s on 16 vCPUs (Intel Xeon).", "r²SCAN single point, 11 runs: from 21 s (8 atoms, 1,944 k-points) to 7.9 min (72 atoms, 6×6×6 k-mesh, spin-polarised) on 16 vCPUs (AMD EPYC), summing to 20 min.", "r²SCAN relaxation in a fixed cell, 14 runs (72 atoms, 3×3×3 k-mesh): from 22 s (5 steps) to 2.4 min (spin-polarised, 7 steps) on 16 vCPUs, summing to 15 min.", "Together these used 9.4 vCPU-hours.", "Its runs, timed or not, include those on the perfect crystal, but not any shared ones behind its elements' energies and its competing phases."]}}